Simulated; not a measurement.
{"formula": "Ti4BTe2", "space_group": "I4/m", "property": "electric field gradients and quadrupole couplings", "method": {"name": "r²SCAN", "program": "dft", "known_error": "In our tests on 74 crystals, none a known magnet or with a U, 83 quadrupole couplings lay typically 10% from the measured ones, but small ones can be far off, and in four salts with nearly degenerate d orbitals Fe's Mössbauer splittings were mostly 1.6 to 3 times too large."}, "notes": ["The gradients are for atoms at rest. Vzz is the tensor's principal value of largest size. A coupling is the size of eQVzz/h, for the isotope's tabulated quadrupole moment Q (Stone, IAEA, INDC(NDS)-0833, 2021). A site's number counts its element's sites in the structure's order.", "Spin–orbit coupling is left out, which can move the gradients at and beside Te. In our tests it moved some heavy elements' by next to nothing, and Bi's in Bi₂Se₃ by over half.", "The gradients are those of the magnetic state, whose order, uneven filling of the orbitals or slight distortion can give a site a gradient or an asymmetry that the structure's symmetry forbids. Where it makes a site's atoms differ, the largest is given. An NQR line leaves out the hyperfine field of that order, which would split it.", "The remaining notes are on the crystal's structure and ground state.", "r²SCAN can give a metal moments that are too large, or that the real one lacks, and can choose the wrong order."], "caution": "Some of these results are doubtful; see the notes after them.", "values": {"sites": {"Ti1": {"Vzz_1e21_V_per_m2": -1.9, "asymmetry": 0.76, "isotope": "49Ti", "quadrupole_coupling_size_MHz": 11.4, "highest_NQR_line_MHz": 2.29}, "Ti2": {"Vzz_1e21_V_per_m2": 2.76, "asymmetry": 0.39, "isotope": "49Ti", "quadrupole_coupling_size_MHz": 16.5, "highest_NQR_line_MHz": 3.47}, "B": {"Vzz_1e21_V_per_m2": 0.31, "asymmetry": 0.0, "Vzz_axis": "along c (towards a neighbouring B)", "isotope": "11B", "quadrupole_coupling_size_MHz": 0.304, "highest_NQR_line_MHz": 0.152}, "Te": {"Vzz_1e21_V_per_m2": -15.3, "asymmetry": 0.33}}}, "structure": {"cell": {"a": 10.196, "c": 4.788}, "sites": [["Ti", "8h", 0.0717, 0.1781, 0], ["Ti", "8h", 0.3071, 0.419, 0], ["B", "4e", 0, 0, 0.3075], ["Te", "8h", 0.1454, 0.6451, 0]], "relaxed_in": "r²SCAN", "starting_structure": "a guess, made by putting other elements into another crystal's structure, and relaxing or resizing it with learned potentials"}, "ground_state": {"method": "r²SCAN", "program": "dft", "energy_above_hull_meV_per_atom": 51, "magnetic_order": "antiferromagnetic"}, "notes_on_the_results": {"notes": ["By Löwdin's projections, B's p orbital along the axis of Vzz holds 0.84 electrons, and the two across it 0.98 each on average. These counts move charge from anions to cations, so they compare only between sites with like neighbours, and to about 0.03 electron. In our tests an imbalance of under 0.2 electron followed the gradient poorly.", "At Ti1, Ti2 and Te, a coarser mesh of k-points may change the gradient by up to a quarter, or by 0.04 × 10²¹ V/m² where it is small."]}, "run_times": {"this_property": ["r²SCAN single point with electric field gradients, 2 runs (28 atoms, spin-polarised): 84 s (108 k-points) and 2.2 min (216 k-points) on 16 vCPUs (AMD EPYC).", "r²SCAN single point (28 atoms, 192 k-points, spin-polarised): 2.5 min on 16 vCPUs (AMD EPYC).", "Together these used 99 vCPU-minutes."]}}